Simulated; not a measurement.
{"formula": "LiCmCl4", "space_group": "I4_1/a", "property": "band gap", "method": {"name": "HSE06, without phonons or spin–orbit coupling, but for the values that name the coupling", "program": "dft", "known_error": "We have no test on such magnets, and in our tests on four magnetic dioxides of actinides HSE06 missed the measured gap by 0.3 eV on average."}, "notes": ["The least direct gap is taken within one spin.", "HSE06's band edges were sought on its k-mesh, at points where the ground state's bands lie at or near their edges, and where its own levels pointed to a narrower gap. So a place that symmetry doesn't fix is usually taken from those bands, and is only rough.", "That is with the moments along c, and is only an estimate, since a magnet's band edges may be other states in the two methods.", "Coordinates of k are in the reciprocal axes of the conventional cell.", "The remaining notes are on the crystal's structure and ground state.", "Nearly all the compounds of Cm from which the hull is built are copies of like elements' compounds, so a missing competing phase is likelier than usual.", "r²SCAN can choose the wrong magnetic order, or give one to a crystal that really has none."], "caution": "The crystal's structure or ground state is in some doubt; see the notes after the results.", "structure": {"origin_choice": 2, "cell": {"a": 6.513, "c": 13.341}, "sites": [["Li", "4a", 0, 0.25, 0.125], ["Cm", "4b", 0, 0.25, 0.625], ["Cl", "16f", 0.1684, 0.0307, 0.795]], "relaxed_in": "r²SCAN", "starting_structure": "a guess, made by putting other elements into another crystal's structure, with its cell estimated from like compounds, by learned potentials and a fit to DFT's volumes"}, "values": {"band_gap_eV": 5.77, "gap_type": "between opposite spins", "valence_top_at": "near k = (0.22, 0.19, 1)", "conduction_bottom_at": "near k = (0.45, 0.1, 0)", "least_direct_gap_eV": 5.87, "least_direct_gap_at": "Γ", "band_gap_with_spin_orbit_eV": 5.39}, "ground_state": {"method": "r²SCAN", "program": "dft", "energy_above_hull_meV_per_atom": 5, "band_gap_eV": 3.83, "band_gap_with_spin_orbit_eV": 3.46, "magnetic_order": "ferromagnetic", "kind_of_order_is_decided_in_this_method": false}, "notes_on_the_results": {"notes": ["The valence top is in the majority spin, and the conduction bottom in the other.", "The gap with spin–orbit coupling is HSE06's, less the 0.38 eV that the coupling takes from the gap in r²SCAN on this structure.", "The remaining notes are on the crystal's structure and ground state.", "The magnetic order is undecided, since the lowest states are too close to rank with confidence."]}, "run_times": {"this_property": ["HSE06 single point with band energies (12 atoms, 16 k-points, bands at 4 k-points, spin-polarised): 2.0 min on 16 vCPUs (Intel Xeon)."]}}